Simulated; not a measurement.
{"formula": "TiNiSn", "space_group": "F-43m", "property": "sound speeds, the Debye temperature, and rough estimates of the thermal conductivity", "method": {"name": "Christoffel's equation for sound, starting from the crystal as relaxed in vdW-DF-cx", "program": "VASP 6.6.1", "run_in": "vdW-DF-cx", "by_quantity": ["Debye temperature, longitudinal speed of sound, transverse speed of sound: vdW-DF-cx, from the elastic constants"], "in_general": "The elastic constants, from strained cells in the ground state's own method, give the speeds and the Debye temperature. Cahill's model gives the conductivity of a glass, and Slack's formula a rough one for the crystal, with no scattering calculated and the anharmonicity guessed from Poisson's ratio. In our test on 51 measured crystals, with r²SCAN's elastic constants, Slack's was typically off by a factor of 2.6, either way. The ground state's own program gives the stresses. Our own scripts fit the elastic constants to them, and apply the published formulas."}, "values": {"longitudinal_sound_speed_of_a_polycrystal_in_km/s": 5.64, "shear_sound_speed_of_a_polycrystal_in_km/s": 3.15, "Debye_mean_of_the_sound_speeds_in_km/s": 3.51, "highest_sound_speed_in_any_direction_in_km/s": 5.73, "lowest_sound_speed_in_any_direction_in_km/s": 3.08, "acoustic_impedance_of_a_polycrystal_in_MRayl": 41.5, "Debye_temperature_from_the_elastic_constants_in_K": 406, "least_lattice_thermal_conductivity_at_300_K_by_Cahill's_model_in_W/(m_K)": 0.89, "lattice_thermal_conductivity_at_300_K_by_Slack's_formula_in_W/(m_K)": 24.9}, "structure": {"cell": {"a": 5.88}, "sites": [["Ti", "4a", 0, 0, 0], ["Ni", "4c", 0.25, 0.25, 0.25], ["Sn", "4b", 0.5, 0.5, 0.5]], "relaxed_in": "vdW-DF-cx", "starting_structure": "a calculated one from the Materials Project"}, "notes_on_the_results": {"notes": ["Sound, from the elastic constants by VASP's vdW-DF-cx: in a polycrystal 5.64 km/s lengthwise and 3.15 in shear, from a bulk modulus of 137 GPa, a shear modulus of 73.0 GPa and a density of 7.36 g/cm³. Its acoustic impedance is 41.5 MRayl.", "The three waves' speeds in km/s are 5.73, 3.08 and 3.08 along a. Over all directions they range from 3.08 to 5.73.", "Debye temperature: 406 K, from a mean speed of 3.51 km/s, which is over the single crystal's directions and weights the slowest waves most.", "Cahill's model gives 0.89 W/(m K) at 300 K for the conductivity that its lattice would have as a glass, which is roughly the least that it could have.", "Slack's formula gives 25 W/(m K) at 300 K, for 3 atoms in the primitive cell and a Grüneisen parameter of 1.62, which is only guessed from Poisson's ratio, 0.27. No scattering of phonons was calculated."]}, "run_times": {"this_calculation": ["The learned potential PET-OMat, finite-difference Hessian to precondition DFT's relaxation, 2 runs (3 atoms): 9 s each on 4 vCPUs (AMD EPYC).", "VASP, vdW-DF-cx relaxation in a fixed cell for the elastic constants, 2 runs (3 atoms, 18×18×18 k-mesh): 7.0 min (2 steps) and 7.2 min (3 steps) on 16 vCPUs (Intel Xeon).", "Together these used 3.8 vCPU-hours."]}}